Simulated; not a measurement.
{"formula": "CoPaO4", "space_group": "P4/nbm", "property": "magnetic ordering temperature, exchange couplings and magnons", "method": {"name": "r²SCAN linear response, with a classical Monte Carlo", "program": "The DFT code and UppASD 6.0.2", "known_error": "On insulators it came within a fifth of the measured ordering temperature for 10 of 16 in our first test, but within a quarter for only 3 of 11 in a second, where it gave 0.5 to 5 times the measured one."}, "notes": ["The spins are turned slightly, with all the electrons free to relax, and the energy is mapped on E = −Σ J e·e over pairs of unit vectors, so a positive J favours parallel spins.", "The magnons are from linear spin-wave theory without anisotropy.", "The response is on a k-mesh of 250 points, with 132 empty bands and a smearing of 0.05 eV.", "The response leaves out the U with which the crystal was relaxed.", "The Curie–Weiss temperature is much rougher than an ordering temperature, and can have the wrong sign where couplings compete.", "A coupling's neighbours are the number of such pairs that an atom of its first site has, on average.", "With the same couplings, quantum spins S would have mean-field and Curie–Weiss temperatures (S + 1)/S times as large as these classical ones.", "The values leave out spin–orbit coupling.", "The remaining notes are on the crystal's structure and ground state.", "Few compounds of Pa have been made, so a missing competing phase is likelier than usual.", "In our tests on oxides, the gap in r²SCAN with a U missed measured ones by 0.5 eV on average, and was about as often too wide as too narrow.", "r²SCAN+U can choose the wrong magnetic order, or give one to a crystal that really has none."], "structure": {"origin_choice": 2, "cell": {"a": 5.326, "c": 4.983}, "sites": [["Co", "2c", 0.75, 0.25, 0], ["Pa", "2b", 0.25, 0.25, 0.5], ["O", "8m", 0.0653, 0.9347, 0.2576]], "relaxed_in": "r²SCAN+U (U = 2.3 eV on Co)", "starting_structure": "a calculated one from the Alexandria database"}, "values": {"neel_temperature_K": 183, "mean_field_temperature_K": 287, "curie_weiss_temperature_K": -334, "model_keeps_the_order": true, "magnon_bandwidth_meV": 39, "fastest_magnon_speed_km_per_s": 16, "slowest_magnon_speed_km_per_s": 8.8, "mean_spins_with_what_they_induce_μB": {"Co": 3.89}, "chief_couplings": [{"pair": "Co–Co", "distance_Å": 3.77, "neighbours": 4, "spins": "opposed", "J_meV": -17.7}, {"pair": "Co–Co", "distance_Å": 4.98, "neighbours": 2, "spins": "parallel", "J_meV": -1.2}, {"pair": "Co–Co", "distance_Å": 5.33, "neighbours": 4, "spins": "parallel", "J_meV": -0.39}, {"pair": "Co–Co", "distance_Å": 6.25, "neighbours": 4, "spins": "opposed", "J_meV": -2.3}, {"pair": "Co–Co", "distance_Å": 6.25, "neighbours": 4, "spins": "opposed", "J_meV": 0.0}]}, "ground_state": {"method": "r²SCAN+U", "program": "dft", "energy_above_hull_meV_per_atom": 87, "magnetic_order": "antiferromagnetic"}, "notes_on_the_results": {"notes": ["In this calculation it is an insulator. The moment on O (0.13 μB) counts as induced, and not as a spin.", "All of one atom's couplings add up to: Co +74.2 meV. In such a sum each counts as positive where it favours this order. The model fades them out between 7 and 14 Å, and each sum is of the faded ones, though the chief couplings are given whole. In the model, parallel spins lie 80 meV per spin above this order, with the structure held.", "In the model this order is stable against every small turn, so no spiral, canting or other order lies lower."]}, "run_times": {"this_property": ["r²SCAN single point (12 atoms, 96 k-points, spin-polarised, light settings): 40 s on 4 vCPUs (Intel Xeon).", "r²SCAN single point with exchange couplings (12 atoms, 250 k-points, spin-polarised): 6.8 min on 16 vCPUs (Intel Xeon).", "UppASD, classical Heisenberg Monte Carlo temperature scan with the model's ground state and spin waves (2 spins and 160 couplings per cell, supercells of some thousands of spins): 19 s on 16 vCPUs (AMD EPYC).", "Together these used 1.9 vCPU-hours."]}}